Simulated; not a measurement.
{"material": "amorphous Sn₀.₈Hf₀.₂O₂ on GaN", "family": "amorphous insulators on GaN and silicon carbide", "design": {"channel": "GaN", "host": "Sn", "guest": "Hf", "share": 0.2, "nitrogen": 0}, "what": "one periodic stack of amorphous Sn₀.₈Hf₀.₂O₂ and GaN(0001), with two interfaces", "formula": "Ga120Hf8Sn32H18N120O89", "method": "Quenched from the melt with the learned potential PET-MAD, and partly relaxed in r²SCAN with the channel's inner planes held. The barriers use this stack's line-up, HSE06 edges for the channel, and dielectric-dependent PBE0 edges for the vibrating glass. The channel is two mirrored halves, whose backs are capped with hydrogen and face each other across a gap.", "check_against_measurements": {"summary": "Barriers for holes were compared with 18 photoemission values from three groups, mostly of simple oxides on GaN. A change of insulator within one group's values was 0.63 eV off, against 1.03 eV for predicting no change, but among the metal oxides alone it was hardly better than predicting no change. Barriers for electrons failed the same check (1.6 eV off, no better than no change), and oxynitrides, the interface's own dipole and the other properties are unchecked.", "properties": {"barrier for holes": {"bar": "missed, with an error in a change of 0.63 eV, where 0.5 was allowed and predicting no change gives 1.03", "least_change_taken_as_resolved": "0.65 eV"}}, "failed": {"barrier for electrons": "an error in a change of 1.63 eV, against a bar of 0.50 and 1.60 for predicting no change"}}, "known_limit": "Against 12 measured cases on GaN and SiC, ten of this method's conduction edges were within about 0.8 eV, as often high as low. MgO's was about 3 eV too low, and that of an oxide of Al and Ti 1.5 eV too high. So a change in the barrier for electrons between insulators was no better than predicting none.", "caveats": ["By our own rule, a cell is partly crystallised if its cations' strongest Bragg peak is over half a perfect crystal's. Glassy ones have 0.15 to 0.4 of it, and some lie between.", "The hybrid's gaps of these glasses can miss those of real films by about 2 eV either way. Silica's is 9.9 eV against a measured 8.9 (Afanas'ev and Stesmans, 2000), and MgO's barriers on GaN are 2.3 eV for holes and 0.1 for electrons, against a measured 1.2 and 2.8 (Supardan and colleagues, 2019)."], "quench_ps": 13.8, "partly_crystallised": false, "strongest_bragg_peak_of_the_cations": 0.434, "barriers_ev": {"electrons": -0.12, "holes": 0.569}, "r2scan_gap_at_one_k_point_ev": 1.664, "largest_force_left_ev_angstrom": 0.124, "structure_from_learned_potential": {"lattice_angstrom": [[9.567, 5.524, 0.0], [-9.567, 5.524, 0.0], [0.0, 0.0, 47.941]], "sites_fractional": [["Ga", 0.0001, 0.5064, 0.5868], ["Ga", 0.1671, 0.8398, 0.5857], ["Ga", 0.0024, 0.0062, 0.5852], ["Ga", 0.1676, 0.3396, 0.5872], ["Ga", 0.3322, 0.6737, 0.5873], ["Ga", 0.336, 0.1744, 0.5862], ["Ga", 0.5001, 0.5063, 0.5836], ["Ga", 0.6693, 0.8408, 0.5838], ["Ga", 0.4992, 0.0026, 0.5842], ["Ga", 0.6669, 0.3387, 0.584], ["Ga", 0.8325, 0.6733, 0.583], ["Ga", 0.8339, 0.1732, 0.5852], ["N", 0.1674, 0.6721, 0.5723], ["N", 0.3342, 0.0068, 0.5724], ["N", 0.1693, 0.1739, 0.5724], ["N", 0.3318, 0.5067, 0.5726], ["N", 0.4991, 0.8356, 0.5719], ["N", 0.5003, 0.3386, 0.5714], ["N", 0.6661, 0.6729, 0.5707], ["N", 0.836, 0.0077, 0.5717], ["N", 0.6665, 0.1705, 0.5715], ["N", 0.8335, 0.5048, 0.5716], ["N", 0.0009, 0.8403, 0.5712], ["N", 0.0012, 0.3397, 0.573], ["Ga", 0.1669, 0.6672, 0.5318], ["Ga", 0.3329, 0.0009, 0.5315], ["Ga", 0.1673, 0.168, 0.5317], ["Ga", 0.3323, 0.5009, 0.5317], ["Ga", 0.4991, 0.8327, 0.5312], ["Ga", 0.4996, 0.3335, 0.5309], ["Ga", 0.6666, 0.6674, 0.5305], ["Ga", 0.8342, 0.0012, 0.5311], ["Ga", 0.6669, 0.167, 0.531], ["Ga", 0.8339, 0.5004, 0.5311], ["Ga", 0.0007, 0.8347, 0.5309], ["Ga", 0.0007, 0.3345, 0.5319], ["N", 0.0, 0.5, 0.5177], ["N", 0.1667, 0.8333, 0.5177], ["N", 0.0, 0.0, 0.5177], ["N", 0.1667, 0.3333, 0.5177], ["N", 0.3333, 0.6667, 0.5177], ["N", 0.3333, 0.1667, 0.5177], ["N", 0.5, 0.5, 0.5177], ["N", 0.6667, 0.8333, 0.5177], ["N", 0.5, 0.0, 0.5177], ["N", 0.6667, 0.3333, 0.5177], ["N", 0.8333, 0.6667, 0.5177], ["N", 0.8333, 0.1667, 0.5177], ["Ga", 0.0, 0.5, 0.4769], ["Ga", 0.1667, 0.8333, 0.4769], ["Ga", 0.0, 0.0, 0.4769], ["Ga", 0.1667, 0.3333, 0.4769], ["Ga", 0.3333, 0.6667, 0.4769], ["Ga", 0.3333, 0.1667, 0.4769], ["Ga", 0.5, 0.5, 0.4769], ["Ga", 0.6667, 0.8333, 0.4769], ["Ga", 0.5, 0.0, 0.4769], ["Ga", 0.6667, 0.3333, 0.4769], ["Ga", 0.8333, 0.6667, 0.4769], ["Ga", 0.8333, 0.1667, 0.4769], ["N", 0.1667, 0.6667, 0.4636], ["N", 0.3333, 1.0, 0.4636], ["N", 0.1667, 0.1667, 0.4636], ["N", 0.3333, 0.5, 0.4636], ["N", 0.5, 0.8333, 0.4636], ["N", 0.5, 0.3333, 0.4636], ["N", 0.6667, 0.6667, 0.4636], ["N", 0.8333, 1.0, 0.4636], ["N", 0.6667, 0.1667, 0.4636], ["N", 0.8333, 0.5, 0.4636], ["N", 0.0, 0.8333, 0.4636], ["N", 1.0, 0.3333, 0.4636], ["Ga", 0.1667, 0.6667, 0.4227], ["Ga", 0.3333, 1.0, 0.4227], ["Ga", 0.1667, 0.1667, 0.4227], ["Ga", 0.3333, 0.5, 0.4227], ["Ga", 0.5, 0.8333, 0.4227], ["Ga", 0.5, 0.3333, 0.4227], ["Ga", 0.6667, 0.6667, 0.4227], ["Ga", 0.8333, 1.0, 0.4227], ["Ga", 0.6667, 0.1667, 0.4227], ["Ga", 0.8333, 0.5, 0.4227], ["Ga", 0.0, 0.8333, 0.4227], ["Ga", 1.0, 0.3333, 0.4227], ["N", 0.0, 0.5, 0.4094], ["N", 0.1667, 0.8333, 0.4094], ["N", 0.0, 0.0, 0.4094], ["N", 0.1667, 0.3333, 0.4094], ["N", 0.3333, 0.6667, 0.4094], ["N", 0.3333, 0.1667, 0.4094], ["N", 0.5, 0.5, 0.4094], ["N", 0.6667, 0.8333, 0.4094], ["N", 0.5, 0.0, 0.4094], ["N", 0.6667, 0.3333, 0.4094], ["N", 0.8333, 0.6667, 0.4094], ["N", 0.8333, 0.1667, 0.4094], ["Ga", 0.0, 0.5, 0.3686], ["Ga", 0.1667, 0.8333, 0.3686], ["Ga", 0.0, 0.0, 0.3686], ["Ga", 0.1667, 0.3333, 0.3686], ["Ga", 0.3333, 0.6667, 0.3686], ["Ga", 0.3333, 0.1667, 0.3686], ["Ga", 0.5, 0.5, 0.3686], ["Ga", 0.6667, 0.8333, 0.3686], ["Ga", 0.5, 0.0, 0.3686], ["Ga", 0.6667, 0.3333, 0.3686], ["Ga", 0.8333, 0.6667, 0.3686], ["Ga", 0.8333, 0.1667, 0.3686], ["N", 0.1667, 0.6667, 0.3552], ["N", 0.3333, 1.0, 0.3552], ["N", 0.1667, 0.1667, 0.3552], ["N", 0.3333, 0.5, 0.3552], ["N", 0.5, 0.8333, 0.3552], ["N", 0.5, 0.3333, 0.3552], ["N", 0.6667, 0.6667, 0.3552], ["N", 0.8333, 1.0, 0.3552], ["N", 0.6667, 0.1667, 0.3552], ["N", 0.8333, 0.5, 0.3552], ["N", 0.0, 0.8333, 0.3552], ["N", 1.0, 0.3333, 0.3552], ["H", 0.3333, 1.0, 0.3339], ["H", 0.1667, 0.1667, 0.3339], ["H", 0.3333, 0.5, 0.3339], ["H", 0.5, 0.8333, 0.3339], ["H", 0.6667, 0.6667, 0.3339], ["H", 0.6667, 0.1667, 0.3339], ["H", 0.8333, 0.5, 0.3339], ["H", 0.0, 0.8333, 0.3339], ["H", 1.0, 0.3333, 0.3339], ["Ga", 0.9926, 0.4894, 0.9989], ["Ga", 0.1622, 0.8271, 0.0014], ["Ga", 0.9942, 0.9905, 0.0015], ["Ga", 0.1619, 0.3282, 0.9999], ["Ga", 0.3291, 0.6588, 0.9991], ["Ga", 0.3314, 0.1597, 0.0014], ["Ga", 0.4922, 0.4907, 0.0003], ["Ga", 0.6608, 0.8261, 0.0007], ["Ga", 0.4943, 0.9904, 0.0003], ["Ga", 0.6621, 0.3294, 0.0007], ["Ga", 0.8308, 0.6588, 0.0012], ["Ga", 0.8301, 0.1598, 0.0008], ["N", 0.1615, 0.6575, 0.0121], ["N", 0.33, 0.9928, 0.0144], ["N", 0.1628, 0.161, 0.0126], ["N", 0.3278, 0.4942, 0.0137], ["N", 0.4939, 0.8246, 0.0138], ["N", 0.4955, 0.3277, 0.0146], ["N", 0.6615, 0.6587, 0.0126], ["N", 0.8278, 0.9928, 0.0142], ["N", 0.6618, 0.16, 0.0124], ["N", 0.8307, 0.4924, 0.0143], ["N", 0.9965, 0.8266, 0.0148], ["N", 0.9958, 0.3266, 0.0137], ["Ga", 0.166, 0.6649, 0.0535], ["Ga", 0.3332, 0.9991, 0.0546], ["Ga", 0.1664, 0.1665, 0.0539], ["Ga", 0.3328, 0.4996, 0.0541], ["Ga", 0.499, 0.832, 0.0542], ["Ga", 0.4999, 0.3331, 0.0546], ["Ga", 0.6661, 0.6656, 0.0538], ["Ga", 0.8326, 0.9992, 0.0545], ["Ga", 0.666, 0.166, 0.0538], ["Ga", 0.8336, 0.4991, 0.0543], ["Ga", 0.9997, 0.8324, 0.0548], ["Ga", 0.9997, 0.333, 0.0541], ["N", 0.0, 0.5, 0.0675], ["N", 0.1667, 0.8333, 0.0675], ["N", 0.0, 0.0, 0.0675], ["N", 0.1667, 0.3333, 0.0675], ["N", 0.3333, 0.6667, 0.0675], ["N", 0.3333, 0.1667, 0.0675], ["N", 0.5, 0.5, 0.0675], ["N", 0.6667, 0.8333, 0.0675], ["N", 0.5, 0.0, 0.0675], ["N", 0.6667, 0.3333, 0.0675], ["N", 0.8333, 0.6667, 0.0675], ["N", 0.8333, 0.1667, 0.0675], ["Ga", 0.0, 0.5, 0.1083], ["Ga", 0.1667, 0.8333, 0.1083], ["Ga", 0.0, 0.0, 0.1083], ["Ga", 0.1667, 0.3333, 0.1083], ["Ga", 0.3333, 0.6667, 0.1083], ["Ga", 0.3333, 0.1667, 0.1083], ["Ga", 0.5, 0.5, 0.1083], ["Ga", 0.6667, 0.8333, 0.1083], ["Ga", 0.5, 0.0, 0.1083], ["Ga", 0.6667, 0.3333, 0.1083], ["Ga", 0.8333, 0.6667, 0.1083], ["Ga", 0.8333, 0.1667, 0.1083], ["N", 0.1667, 0.6667, 0.1217], ["N", 0.3333, 1.0, 0.1217], ["N", 0.1667, 0.1667, 0.1217], ["N", 0.3333, 0.5, 0.1217], ["N", 0.5, 0.8333, 0.1217], ["N", 0.5, 0.3333, 0.1217], ["N", 0.6667, 0.6667, 0.1217], ["N", 0.8333, 1.0, 0.1217], ["N", 0.6667, 0.1667, 0.1217], ["N", 0.8333, 0.5, 0.1217], ["N", 0.0, 0.8333, 0.1217], ["N", 1.0, 0.3333, 0.1217], ["Ga", 0.1667, 0.6667, 0.1625], ["Ga", 0.3333, 1.0, 0.1625], ["Ga", 0.1667, 0.1667, 0.1625], ["Ga", 0.3333, 0.5, 0.1625], ["Ga", 0.5, 0.8333, 0.1625], ["Ga", 0.5, 0.3333, 0.1625], ["Ga", 0.6667, 0.6667, 0.1625], ["Ga", 0.8333, 1.0, 0.1625], ["Ga", 0.6667, 0.1667, 0.1625], ["Ga", 0.8333, 0.5, 0.1625], ["Ga", 0.0, 0.8333, 0.1625], ["Ga", 1.0, 0.3333, 0.1625], ["N", 0.0, 0.5, 0.1759], ["N", 0.1667, 0.8333, 0.1759], ["N", 0.0, 0.0, 0.1759], ["N", 0.1667, 0.3333, 0.1759], ["N", 0.3333, 0.6667, 0.1759], ["N", 0.3333, 0.1667, 0.1759], ["N", 0.5, 0.5, 0.1759], ["N", 0.6667, 0.8333, 0.1759], ["N", 0.5, 0.0, 0.1759], ["N", 0.6667, 0.3333, 0.1759], ["N", 0.8333, 0.6667, 0.1759], ["N", 0.8333, 0.1667, 0.1759], ["Ga", 0.0, 0.5, 0.2167], ["Ga", 0.1667, 0.8333, 0.2167], ["Ga", 0.0, 0.0, 0.2167], ["Ga", 0.1667, 0.3333, 0.2167], ["Ga", 0.3333, 0.6667, 0.2167], ["Ga", 0.3333, 0.1667, 0.2167], ["Ga", 0.5, 0.5, 0.2167], ["Ga", 0.6667, 0.8333, 0.2167], ["Ga", 0.5, 0.0, 0.2167], ["Ga", 0.6667, 0.3333, 0.2167], ["Ga", 0.8333, 0.6667, 0.2167], ["Ga", 0.8333, 0.1667, 0.2167], ["N", 0.1667, 0.6667, 0.2301], ["N", 0.3333, 1.0, 0.2301], ["N", 0.1667, 0.1667, 0.2301], ["N", 0.3333, 0.5, 0.2301], ["N", 0.5, 0.8333, 0.2301], ["N", 0.5, 0.3333, 0.2301], ["N", 0.6667, 0.6667, 0.2301], ["N", 0.8333, 1.0, 0.2301], ["N", 0.6667, 0.1667, 0.2301], ["N", 0.8333, 0.5, 0.2301], ["N", 0.0, 0.8333, 0.2301], ["N", 1.0, 0.3333, 0.2301], ["H", 0.3333, 1.0, 0.2513], ["H", 0.1667, 0.1667, 0.2513], ["H", 0.3333, 0.5, 0.2513], ["H", 0.5, 0.8333, 0.2513], ["H", 0.6667, 0.6667, 0.2513], ["H", 0.6667, 0.1667, 0.2513], ["H", 0.8333, 0.5, 0.2513], ["H", 0.0, 0.8333, 0.2513], ["H", 1.0, 0.3333, 0.2513], ["O", 0.4742, 0.5199, 0.7621], ["O", 0.1666, 0.1116, 0.7498], ["Hf", 0.2945, 0.515, 0.6549], ["O", 0.4032, 0.6883, 0.7224], ["Sn", 0.6751, 0.6611, 0.8964], ["Sn", 0.8495, 0.3284, 0.8172], ["O", 0.8303, 0.8214, 0.9185], ["O", 0.9741, 0.2507, 0.8172], ["O", 0.0065, 0.4706, 0.7415], ["O", 0.4964, 0.6872, 0.6648], ["Sn", 0.9954, 0.6837, 0.6403], ["Sn", 0.8228, 0.978, 0.94], ["O", 0.2973, 0.9436, 0.7281], ["Sn", 0.3154, 0.4738, 0.936], ["Sn", 0.4493, 0.1018, 0.7074], ["O", 0.9667, 0.6507, 0.9166], ["Sn", 0.3809, 0.559, 0.7983], ["O", 0.9609, 0.9508, 0.964], ["O", 0.9638, 0.7124, 0.7352], ["Sn", 0.4829, 0.8096, 0.9359], ["O", 0.7327, 0.4201, 0.8285], ["O", 0.9864, 0.7009, 0.6798], ["Sn", 0.6491, 0.1637, 0.6448], ["O", 0.2511, 0.4768, 0.8314], ["O", 0.4484, 0.4482, 0.9629], ["Sn", 0.1037, 0.9289, 0.8385], ["O", 0.9864, 0.9958, 0.8661], ["O", 0.2667, 0.8834, 0.8268], ["O", 0.1619, 0.8399, 0.9631], ["Sn", 0.3045, 0.8016, 0.7917], ["Sn", 0.1791, 0.1808, 0.649], ["O", 0.1255, 0.0716, 0.8125], ["O", 0.7779, 0.6118, 0.7786], ["Sn", 0.6465, 0.1246, 0.8958], ["O", 0.1627, 0.2816, 0.8658], ["O", 0.1473, 0.4436, 0.9111], ["O", 0.9869, 0.5467, 0.8079], ["Hf", 0.8243, 0.4862, 0.9356], ["O", 0.9846, 0.1349, 0.9175], ["O", 0.0769, 0.7699, 0.8644], ["O", 0.5691, 0.5671, 0.8137], ["Hf", 0.4899, 0.3188, 0.9375], ["O", 0.5423, 0.2203, 0.6704], ["Sn", 0.8135, 0.2538, 0.7402], ["O", 0.7627, 0.9251, 0.819], ["O", 0.6474, 0.4914, 0.9193], ["O", 0.4582, 0.2665, 0.7847], ["O", 0.5076, 0.0026, 0.8681], ["O", 0.6475, 0.1643, 0.7169], ["O", 0.8328, 0.6891, 0.6213], ["O", 0.9729, 0.9378, 0.7204], ["O", 0.6502, 0.8353, 0.9623], ["O", 0.5054, 0.9957, 0.6227], ["O", 0.1918, 0.5197, 0.6866], ["Sn", 0.6668, 0.684, 0.6456], ["Sn", 0.8692, 0.7521, 0.7016], ["Hf", 0.1516, 0.4767, 0.8668], ["O", 0.1545, 0.845, 0.6232], ["O", 0.9616, 0.4485, 0.8569], ["O", 0.656, 0.3549, 0.9631], ["Sn", 0.5637, 0.6903, 0.7388], ["O", 0.3992, 0.9417, 0.6783], ["Hf", 0.1519, 0.1331, 0.8925], ["O", 0.2266, 0.3527, 0.729], ["O", 0.8159, 0.8432, 0.6688], ["O", 0.647, 0.3195, 0.6224], ["O", 0.6726, 0.5317, 0.6658], ["O", 0.0088, 0.0393, 0.6235], ["Sn", 0.5139, 0.362, 0.6491], ["O", 0.7829, 0.1138, 0.7682], ["O", 0.3204, 0.3071, 0.9157], ["Sn", 0.3045, 0.8666, 0.8692], ["O", 0.4489, 0.2684, 0.7234], ["O", 0.3579, 0.1525, 0.9636], ["O", 0.5147, 0.5187, 0.6219], ["O", 0.9599, 0.45, 0.9607], ["Hf", 0.0768, 0.1533, 0.7127], ["O", 0.333, 0.6826, 0.6266], ["Sn", 0.953, 0.5874, 0.7679], ["O", 0.2559, 0.609, 0.772], ["Sn", 0.2082, 0.526, 0.7293], ["O", 0.8173, 0.1686, 0.6241], ["O", 0.4647, 0.9532, 0.9624], ["O", 0.3395, 0.6463, 0.9598], ["Sn", 0.8441, 0.0212, 0.6482], ["O", 0.1265, 0.7908, 0.7761], ["O", 0.2474, 0.0461, 0.8692], ["Hf", 0.6395, 0.9886, 0.7929], ["O", 0.2695, 0.6726, 0.8696], ["O", 0.9925, 0.5191, 0.6246], ["O", 0.4669, 0.9595, 0.7749], ["O", 0.1567, 0.9867, 0.921], ["O", 0.2014, 0.1113, 0.6855], ["O", 0.1512, 0.3432, 0.9614], ["Sn", 0.1243, 0.9141, 0.7433], ["O", 0.6717, 0.0142, 0.6659], ["Sn", 0.908, 0.5992, 0.847], ["Sn", 0.4674, 0.8499, 0.6544], ["O", 0.6536, 0.7875, 0.8707], ["O", 0.4512, 0.7609, 0.8094], ["O", 0.7594, 0.5882, 0.8708], ["O", 0.8547, 0.6488, 0.9638], ["O", 0.8081, 0.3045, 0.9163], ["O", 0.8058, 0.1437, 0.8724], ["O", 0.7829, 0.3742, 0.7729], ["O", 0.2614, 0.3496, 0.7884], ["O", 0.3423, 0.851, 0.9138], ["Sn", 0.7979, 0.9736, 0.8593], ["O", 0.67, 0.8149, 0.7707], ["O", 0.6815, 0.1429, 0.8187], ["O", 0.4852, 0.6398, 0.9159], ["O", 0.4988, 0.1566, 0.9174], ["O", 0.0071, 0.1603, 0.6704], ["O", 0.351, 0.3747, 0.666], ["Sn", 0.7436, 0.748, 0.8029], ["O", 0.9404, 0.2111, 0.7195], ["O", 0.8462, 0.1479, 0.9624], ["O", 0.3437, 0.2036, 0.6248], ["O", 0.6785, 0.6538, 0.7146], ["O", 0.6569, 0.9702, 0.9178], ["O", 0.9114, 0.7668, 0.824], ["Hf", 0.1464, 0.2547, 0.8222], ["Sn", 0.9941, 0.8133, 0.939], ["Sn", 0.3263, 0.9872, 0.9393], ["O", 0.6873, 0.8514, 0.6226], ["Sn", 0.6303, 0.4264, 0.7946], ["O", 0.1804, 0.3518, 0.6258], ["Sn", 0.3492, 0.299, 0.7545], ["Sn", 0.9817, 0.306, 0.9358]]}, "structure_after_r2scan": {"lattice_angstrom": [[9.567, 5.524, 0.0], [-9.567, 5.524, 0.0], [0.0, 0.0, 47.941]], "sites_fractional": [["Ga", 0.0023, 0.5065, 0.5865], ["Ga", 0.1692, 0.84, 0.5857], ["Ga", 0.0048, 0.0071, 0.5849], ["Ga", 0.1701, 0.3404, 0.5868], ["Ga", 0.3349, 0.6746, 0.5871], ["Ga", 0.3383, 0.175, 0.5859], ["Ga", 0.5025, 0.5069, 0.5838], ["Ga", 0.6719, 0.8412, 0.584], ["Ga", 0.5017, 0.0031, 0.5844], ["Ga", 0.6692, 0.3391, 0.5838], ["Ga", 0.8347, 0.6734, 0.583], ["Ga", 0.8364, 0.1737, 0.5848], ["N", 0.1698, 0.6724, 0.5723], ["N", 0.3365, 0.0071, 0.5725], ["N", 0.1718, 0.1747, 0.5722], ["N", 0.3347, 0.5077, 0.5726], ["N", 0.502, 0.8367, 0.572], ["N", 0.5026, 0.3397, 0.5714], ["N", 0.6685, 0.6735, 0.5708], ["N", 0.8381, 0.0081, 0.5715], ["N", 0.6686, 0.171, 0.5715], ["N", 0.8357, 0.5053, 0.5715], ["N", 0.0031, 0.8408, 0.5712], ["N", 0.0037, 0.3402, 0.5728], ["Ga", 0.1672, 0.6672, 0.5317], ["Ga", 0.3334, 0.0009, 0.5315], ["Ga", 0.1677, 0.1682, 0.5315], ["Ga", 0.3329, 0.5012, 0.5317], ["Ga", 0.4995, 0.8329, 0.5313], ["Ga", 0.5, 0.3337, 0.5309], ["Ga", 0.6669, 0.6675, 0.5305], ["Ga", 0.8343, 0.0012, 0.531], ["Ga", 0.667, 0.167, 0.5309], ["Ga", 0.8342, 0.5005, 0.531], ["Ga", 0.001, 0.8347, 0.5309], ["Ga", 0.0011, 0.3347, 0.5317], ["N", 0.0, 0.5, 0.5177], ["N", 0.1667, 0.8333, 0.5177], ["N", 0.0, 0.0, 0.5177], ["N", 0.1667, 0.3333, 0.5177], ["N", 0.3333, 0.6667, 0.5177], ["N", 0.3333, 0.1667, 0.5177], ["N", 0.5, 0.5, 0.5177], ["N", 0.6667, 0.8333, 0.5177], ["N", 0.5, 0.0, 0.5177], ["N", 0.6667, 0.3333, 0.5177], ["N", 0.8333, 0.6667, 0.5177], ["N", 0.8333, 0.1667, 0.5177], ["Ga", 0.0, 0.5, 0.4769], ["Ga", 0.1667, 0.8333, 0.4769], ["Ga", 0.0, 0.0, 0.4769], ["Ga", 0.1667, 0.3333, 0.4769], ["Ga", 0.3333, 0.6667, 0.4769], ["Ga", 0.3333, 0.1667, 0.4769], ["Ga", 0.5, 0.5, 0.4769], ["Ga", 0.6667, 0.8333, 0.4769], ["Ga", 0.5, 0.0, 0.4769], ["Ga", 0.6667, 0.3333, 0.4769], ["Ga", 0.8333, 0.6667, 0.4769], ["Ga", 0.8333, 0.1667, 0.4769], ["N", 0.1667, 0.6667, 0.4636], ["N", 0.3333, 1.0, 0.4636], ["N", 0.1667, 0.1667, 0.4636], ["N", 0.3333, 0.5, 0.4636], ["N", 0.5, 0.8333, 0.4636], ["N", 0.5, 0.3333, 0.4636], ["N", 0.6667, 0.6667, 0.4636], ["N", 0.8333, 1.0, 0.4636], ["N", 0.6667, 0.1667, 0.4636], ["N", 0.8333, 0.5, 0.4636], ["N", 0.0, 0.8333, 0.4636], ["N", 1.0, 0.3333, 0.4636], ["Ga", 0.1667, 0.6667, 0.4227], ["Ga", 0.3333, 1.0, 0.4227], ["Ga", 0.1667, 0.1667, 0.4227], ["Ga", 0.3333, 0.5, 0.4227], ["Ga", 0.5, 0.8333, 0.4227], ["Ga", 0.5, 0.3333, 0.4227], ["Ga", 0.6667, 0.6667, 0.4227], ["Ga", 0.8333, 1.0, 0.4227], ["Ga", 0.6667, 0.1667, 0.4227], ["Ga", 0.8333, 0.5, 0.4227], ["Ga", 0.0, 0.8333, 0.4227], ["Ga", 1.0, 0.3333, 0.4227], ["N", 0.0, 0.5, 0.4094], ["N", 0.1667, 0.8333, 0.4094], ["N", 0.0, 0.0, 0.4094], ["N", 0.1667, 0.3333, 0.4094], ["N", 0.3333, 0.6667, 0.4094], ["N", 0.3333, 0.1667, 0.4094], ["N", 0.5, 0.5, 0.4094], ["N", 0.6667, 0.8333, 0.4094], ["N", 0.5, 0.0, 0.4094], ["N", 0.6667, 0.3333, 0.4094], ["N", 0.8333, 0.6667, 0.4094], ["N", 0.8333, 0.1667, 0.4094], ["Ga", 0.0, 0.5, 0.3686], ["Ga", 0.1667, 0.8333, 0.3686], ["Ga", 0.0, 0.0, 0.3686], ["Ga", 0.1667, 0.3333, 0.3686], ["Ga", 0.3333, 0.6667, 0.3686], ["Ga", 0.3333, 0.1667, 0.3686], ["Ga", 0.5, 0.5, 0.3686], ["Ga", 0.6667, 0.8333, 0.3686], ["Ga", 0.5, 0.0, 0.3686], ["Ga", 0.6667, 0.3333, 0.3686], ["Ga", 0.8333, 0.6667, 0.3686], ["Ga", 0.8333, 0.1667, 0.3686], ["N", 0.1667, 0.6667, 0.3552], ["N", 0.3333, 1.0, 0.3552], ["N", 0.1667, 0.1667, 0.3552], ["N", 0.3333, 0.5, 0.3552], ["N", 0.5, 0.8333, 0.3552], ["N", 0.5, 0.3333, 0.3552], ["N", 0.6667, 0.6667, 0.3552], ["N", 0.8333, 1.0, 0.3552], ["N", 0.6667, 0.1667, 0.3552], ["N", 0.8333, 0.5, 0.3552], ["N", 0.0, 0.8333, 0.3552], ["N", 1.0, 0.3333, 0.3552], ["H", 0.3333, 1.0, 0.3339], ["H", 0.1667, 0.1667, 0.3339], ["H", 0.3333, 0.5, 0.3339], ["H", 0.5, 0.8333, 0.3339], ["H", 0.6667, 0.6667, 0.3339], ["H", 0.6667, 0.1667, 0.3339], ["H", 0.8333, 0.5, 0.3339], ["H", 0.0, 0.8333, 0.3339], ["H", 1.0, 0.3333, 0.3339], ["Ga", 0.9952, 0.4905, 0.9988], ["Ga", 0.1646, 0.8284, 0.0011], ["Ga", 0.9963, 0.9915, 0.0013], ["Ga", 0.1641, 0.3294, 0.9998], ["Ga", 0.3317, 0.6602, 0.999], ["Ga", 0.3338, 0.1607, 0.0009], ["Ga", 0.4947, 0.4917, 0.0001], ["Ga", 0.6632, 0.8275, 0.0006], ["Ga", 0.4961, 0.9912, 0.0002], ["Ga", 0.6645, 0.3309, 0.0004], ["Ga", 0.8334, 0.66, 0.0008], ["Ga", 0.8327, 0.1611, 0.0005], ["N", 0.1638, 0.6588, 0.0119], ["N", 0.3321, 0.994, 0.0142], ["N", 0.1652, 0.1621, 0.0123], ["N", 0.3303, 0.4952, 0.0135], ["N", 0.4962, 0.8256, 0.0137], ["N", 0.4978, 0.3287, 0.0142], ["N", 0.664, 0.6599, 0.0124], ["N", 0.8302, 0.994, 0.014], ["N", 0.6641, 0.1613, 0.0121], ["N", 0.833, 0.4935, 0.0141], ["N", 0.9987, 0.8275, 0.0146], ["N", 0.998, 0.3277, 0.0136], ["Ga", 0.1662, 0.6651, 0.0534], ["Ga", 0.3334, 0.9994, 0.0545], ["Ga", 0.1667, 0.1666, 0.0538], ["Ga", 0.333, 0.4997, 0.054], ["Ga", 0.4992, 0.8321, 0.0541], ["Ga", 0.5, 0.3331, 0.0544], ["Ga", 0.6663, 0.6657, 0.0537], ["Ga", 0.8328, 0.9994, 0.0544], ["Ga", 0.6663, 0.1662, 0.0536], ["Ga", 0.8338, 0.4992, 0.0542], ["Ga", 0.9999, 0.8325, 0.0546], ["Ga", 1.0, 0.3332, 0.0541], ["N", 0.0, 0.5, 0.0675], ["N", 0.1667, 0.8333, 0.0675], ["N", 0.0, 0.0, 0.0675], ["N", 0.1667, 0.3333, 0.0675], ["N", 0.3333, 0.6667, 0.0675], ["N", 0.3333, 0.1667, 0.0675], ["N", 0.5, 0.5, 0.0675], ["N", 0.6667, 0.8333, 0.0675], ["N", 0.5, 0.0, 0.0675], ["N", 0.6667, 0.3333, 0.0675], ["N", 0.8333, 0.6667, 0.0675], ["N", 0.8333, 0.1667, 0.0675], ["Ga", 0.0, 0.5, 0.1083], ["Ga", 0.1667, 0.8333, 0.1083], ["Ga", 0.0, 0.0, 0.1083], ["Ga", 0.1667, 0.3333, 0.1083], ["Ga", 0.3333, 0.6667, 0.1083], ["Ga", 0.3333, 0.1667, 0.1083], ["Ga", 0.5, 0.5, 0.1083], ["Ga", 0.6667, 0.8333, 0.1083], ["Ga", 0.5, 0.0, 0.1083], ["Ga", 0.6667, 0.3333, 0.1083], ["Ga", 0.8333, 0.6667, 0.1083], ["Ga", 0.8333, 0.1667, 0.1083], ["N", 0.1667, 0.6667, 0.1217], ["N", 0.3333, 1.0, 0.1217], ["N", 0.1667, 0.1667, 0.1217], ["N", 0.3333, 0.5, 0.1217], ["N", 0.5, 0.8333, 0.1217], ["N", 0.5, 0.3333, 0.1217], ["N", 0.6667, 0.6667, 0.1217], ["N", 0.8333, 1.0, 0.1217], ["N", 0.6667, 0.1667, 0.1217], ["N", 0.8333, 0.5, 0.1217], ["N", 0.0, 0.8333, 0.1217], ["N", 1.0, 0.3333, 0.1217], ["Ga", 0.1667, 0.6667, 0.1625], ["Ga", 0.3333, 1.0, 0.1625], ["Ga", 0.1667, 0.1667, 0.1625], ["Ga", 0.3333, 0.5, 0.1625], ["Ga", 0.5, 0.8333, 0.1625], ["Ga", 0.5, 0.3333, 0.1625], ["Ga", 0.6667, 0.6667, 0.1625], ["Ga", 0.8333, 1.0, 0.1625], ["Ga", 0.6667, 0.1667, 0.1625], ["Ga", 0.8333, 0.5, 0.1625], ["Ga", 0.0, 0.8333, 0.1625], ["Ga", 1.0, 0.3333, 0.1625], ["N", 0.0, 0.5, 0.1759], ["N", 0.1667, 0.8333, 0.1759], ["N", 0.0, 0.0, 0.1759], ["N", 0.1667, 0.3333, 0.1759], ["N", 0.3333, 0.6667, 0.1759], ["N", 0.3333, 0.1667, 0.1759], ["N", 0.5, 0.5, 0.1759], ["N", 0.6667, 0.8333, 0.1759], ["N", 0.5, 0.0, 0.1759], ["N", 0.6667, 0.3333, 0.1759], ["N", 0.8333, 0.6667, 0.1759], ["N", 0.8333, 0.1667, 0.1759], ["Ga", 0.0, 0.5, 0.2167], ["Ga", 0.1667, 0.8333, 0.2167], ["Ga", 0.0, 0.0, 0.2167], ["Ga", 0.1667, 0.3333, 0.2167], ["Ga", 0.3333, 0.6667, 0.2167], ["Ga", 0.3333, 0.1667, 0.2167], ["Ga", 0.5, 0.5, 0.2167], ["Ga", 0.6667, 0.8333, 0.2167], ["Ga", 0.5, 0.0, 0.2167], ["Ga", 0.6667, 0.3333, 0.2167], ["Ga", 0.8333, 0.6667, 0.2167], ["Ga", 0.8333, 0.1667, 0.2167], ["N", 0.1667, 0.6667, 0.2301], ["N", 0.3333, 1.0, 0.2301], ["N", 0.1667, 0.1667, 0.2301], ["N", 0.3333, 0.5, 0.2301], ["N", 0.5, 0.8333, 0.2301], ["N", 0.5, 0.3333, 0.2301], ["N", 0.6667, 0.6667, 0.2301], ["N", 0.8333, 1.0, 0.2301], ["N", 0.6667, 0.1667, 0.2301], ["N", 0.8333, 0.5, 0.2301], ["N", 0.0, 0.8333, 0.2301], ["N", 1.0, 0.3333, 0.2301], ["H", 0.3333, 1.0, 0.2513], ["H", 0.1667, 0.1667, 0.2513], ["H", 0.3333, 0.5, 0.2513], ["H", 0.5, 0.8333, 0.2513], ["H", 0.6667, 0.6667, 0.2513], ["H", 0.6667, 0.1667, 0.2513], ["H", 0.8333, 0.5, 0.2513], ["H", 0.0, 0.8333, 0.2513], ["H", 1.0, 0.3333, 0.2513], ["O", 0.4889, 0.5325, 0.7608], ["O", 0.1822, 0.1237, 0.7494], ["Hf", 0.3044, 0.5183, 0.6542], ["O", 0.418, 0.7023, 0.7219], ["Sn", 0.6823, 0.6647, 0.8957], ["Sn", 0.8656, 0.3396, 0.8163], ["O", 0.8349, 0.8235, 0.9185], ["O", 0.992, 0.2639, 0.8153], ["O", 0.0239, 0.4837, 0.7409], ["O", 0.5047, 0.6899, 0.6647], ["Sn", 0.9989, 0.682, 0.6402], ["Sn", 0.8288, 0.9815, 0.9397], ["O", 0.3147, 0.9552, 0.7293], ["Sn", 0.3227, 0.4774, 0.9358], ["Sn", 0.4658, 0.1081, 0.7076], ["O", 0.972, 0.6541, 0.9162], ["Sn", 0.397, 0.568, 0.7977], ["O", 0.966, 0.9538, 0.9637], ["O", 0.9825, 0.7242, 0.7347], ["Sn", 0.4892, 0.8128, 0.9358], ["O", 0.7468, 0.429, 0.828], ["O", 0.9901, 0.699, 0.6796], ["Sn", 0.6586, 0.1665, 0.6445], ["O", 0.2694, 0.4843, 0.8312], ["O", 0.4557, 0.4514, 0.9624], ["Sn", 0.1185, 0.9363, 0.8381], ["O", 0.9949, 0.9957, 0.8662], ["O", 0.2798, 0.8881, 0.8264], ["O", 0.1669, 0.844, 0.9628], ["Sn", 0.3231, 0.8126, 0.7909], ["Sn", 0.1837, 0.1836, 0.6483], ["O", 0.1377, 0.0782, 0.8123], ["O", 0.7956, 0.6205, 0.7773], ["Sn", 0.6555, 0.129, 0.8952], ["O", 0.1707, 0.2842, 0.8647], ["O", 0.1557, 0.4468, 0.9107], ["O", 0.0036, 0.5586, 0.8075], ["Hf", 0.8314, 0.4894, 0.9353], ["O", 0.9921, 0.1384, 0.9172], ["O", 0.0905, 0.7771, 0.8643], ["O", 0.5864, 0.5758, 0.8126], ["Hf", 0.4966, 0.3214, 0.9368], ["O", 0.5479, 0.2183, 0.6699], ["Sn", 0.8315, 0.2649, 0.74], ["O", 0.7759, 0.9288, 0.819], ["O", 0.6547, 0.4914, 0.9174], ["O", 0.48, 0.2769, 0.7819], ["O", 0.5167, 0.0085, 0.8676], ["O", 0.6664, 0.1807, 0.7165], ["O", 0.8361, 0.6868, 0.6214], ["O", 0.9866, 0.9485, 0.7207], ["O", 0.6557, 0.8394, 0.9621], ["O", 0.5129, 0.9982, 0.623], ["O", 0.2052, 0.5288, 0.686], ["Sn", 0.6738, 0.6843, 0.6461], ["Sn", 0.8849, 0.7635, 0.7018], ["Hf", 0.164, 0.481, 0.8662], ["O", 0.1588, 0.8428, 0.6233], ["O", 0.9748, 0.4555, 0.8563], ["O", 0.6622, 0.36, 0.9627], ["Sn", 0.5789, 0.7041, 0.738], ["O", 0.4071, 0.939, 0.6801], ["Hf", 0.161, 0.1379, 0.8918], ["O", 0.2429, 0.364, 0.7282], ["O", 0.8262, 0.846, 0.6685], ["O", 0.6513, 0.3202, 0.6223], ["O", 0.676, 0.5297, 0.666], ["O", 0.0138, 0.0402, 0.6231], ["Sn", 0.5185, 0.3612, 0.6492], ["O", 0.7998, 0.1216, 0.7672], ["O", 0.3269, 0.3108, 0.9153], ["Sn", 0.3153, 0.869, 0.8687], ["O", 0.4567, 0.2744, 0.721], ["O", 0.3647, 0.1556, 0.9631], ["O", 0.5188, 0.5203, 0.6222], ["O", 0.9664, 0.4527, 0.9604], ["Hf", 0.0913, 0.1634, 0.7121], ["O", 0.3409, 0.6858, 0.6264], ["Sn", 0.9726, 0.5996, 0.7675], ["O", 0.2711, 0.6182, 0.7716], ["Sn", 0.2241, 0.5368, 0.7285], ["O", 0.8238, 0.1699, 0.6238], ["O", 0.4673, 0.9537, 0.9623], ["O", 0.3461, 0.6491, 0.9597], ["Sn", 0.851, 0.0221, 0.648], ["O", 0.1446, 0.8027, 0.7757], ["O", 0.2591, 0.0552, 0.8689], ["Hf", 0.6591, 0.9985, 0.7926], ["O", 0.2827, 0.6766, 0.8694], ["O", 0.9946, 0.5169, 0.6245], ["O", 0.487, 0.9701, 0.7746], ["O", 0.1631, 0.9896, 0.9205], ["O", 0.2038, 0.1106, 0.6844], ["O", 0.1579, 0.3474, 0.9612], ["Sn", 0.1404, 0.9266, 0.7433], ["O", 0.6793, 0.0156, 0.6658], ["Sn", 0.9227, 0.6083, 0.8463], ["Sn", 0.4741, 0.8522, 0.6548], ["O", 0.6573, 0.796, 0.8721], ["O", 0.4681, 0.7693, 0.8087], ["O", 0.7731, 0.6084, 0.8683], ["O", 0.861, 0.6516, 0.9635], ["O", 0.817, 0.3085, 0.9158], ["O", 0.8154, 0.1454, 0.8724], ["O", 0.8022, 0.3832, 0.7727], ["O", 0.2822, 0.3586, 0.788], ["O", 0.3494, 0.8534, 0.9135], ["Sn", 0.8081, 0.9755, 0.8594], ["O", 0.6903, 0.8258, 0.7699], ["O", 0.7002, 0.1525, 0.8185], ["O", 0.492, 0.6425, 0.9159], ["O", 0.5066, 0.1593, 0.9172], ["O", 0.0125, 0.1652, 0.6699], ["O", 0.3564, 0.3756, 0.6659], ["Sn", 0.7611, 0.7554, 0.8018], ["O", 0.9576, 0.2249, 0.719], ["O", 0.8549, 0.1517, 0.9622], ["O", 0.3482, 0.2047, 0.6245], ["O", 0.6928, 0.6658, 0.714], ["O", 0.6628, 0.9771, 0.9183], ["O", 0.93, 0.7756, 0.8224], ["Hf", 0.1614, 0.263, 0.8209], ["Sn", 0.9998, 0.817, 0.9386], ["Sn", 0.3319, 0.9895, 0.9388], ["O", 0.695, 0.852, 0.6226], ["Sn", 0.6481, 0.4357, 0.7936], ["O", 0.1868, 0.3541, 0.6253], ["Sn", 0.3669, 0.3112, 0.753], ["Sn", 0.9898, 0.3093, 0.9354]]}, "definitions": "The barrier for holes is the channel's valence edge less the insulator's, and that for electrons is the insulator's conduction edge less the channel's. By our own rule, the glass's valence edge passes over one filled level for every 20 anions, which in oxides usually puts it 0.2 to 0.7 eV under the highest, and with nitrogen can put it further. Its conduction edge passes over up to as many empty levels that are spread over fewer than ten atoms.", "run_times": ["r²SCAN and HSE06 on the channel's crystal (4 atoms): 11 s on 16 vCPUs (Intel Xeon).", "melt, quench and vibrations of the glass with PET-MAD, 6 runs (105 atoms): 2,421 to 2,535 s each on 4 vCPUs (AMD EPYC).", "r²SCAN relaxation of the glass in the DFT code, 6 runs (105 atoms): 154 to 639 s each on 16 vCPUs (AMD EPYC, Intel Xeon).", "levels of the glass in the DFT code, once with HSE06 and twice with dielectric-dependent PBE0, 6 runs (105 atoms): 308 to 719 s each on 16 vCPUs (AMD EPYC, Intel Xeon).", "melt and quench of the insulator on the channel with PET-MAD, 10 runs (297 atoms): 724 to 1,535 s each on 16 vCPUs (AMD EPYC, Intel Xeon).", "r²SCAN relaxation of the stack in the DFT code, 10 runs (387 atoms): 436 to 2,059 s each on 16 vCPUs (AMD EPYC, Intel Xeon)."]}